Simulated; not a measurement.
{"formula": "VO(PO4)", "space_group": "P4_2/mbc", "property": "orbital make-up of the electronic states", "method": {"name": "r²SCAN, with Löwdin's projections of the states", "program": "our DFT code", "known_error": "In our tests on 61 crystals, our DFT code and VASP agreed within 0.05 eV on a centre and 1 point on a share nine times in ten, but another choice of orbitals often changes a share by 10 to 60% of itself, and typically moves a centre by 0.1 eV, or by 0.3 for an early metal's d and 0.7 for a metal's p."}, "notes": ["Our DFT code projects the states on free atoms' orbitals, made orthogonal by Löwdin's method, and our own script averages over energy, so counts and shares are approximate.", "A shell's centre is the mean energy of the middle 80% of its filled states, over all its element's atoms, and its marks are the means around their 10% and 90% points. Its count includes its share of the bonds, so a formally empty shell has one too.", "What a shell has below the lowest energy that is counted, as in the 2s bands of N, O and F, is left out, so its count can be short.", "Energies are from the valence-band top, and states are counted down to −12 eV. A shell may have gaps between its marks, so its centre is a mean and needn't be a level. Weight in a distant band can pull a mark far out, and the centre too.", "The shares of the highest filled and the lowest empty state are means over any states that are degenerate with them. Those within 0.3 eV can differ, since a flatter band nearby can outweigh that state.", "The rest of the states lies in shells that aren't named, such as most elements' outer s, or in no orbital, as between the atoms. Most metals' empty p shells aren't projected on, so their neighbours' counts and shares take in part of that weight.", "The remaining notes are on the crystal's structure and ground state.", "In our tests on thirteen oxides of pentavalent V, the gap in r²SCAN was from 13% narrower than the measured one to 30% wider, and more often wider."], "values": {"filled_shells": {"V 3d": {"electrons_per_atom": 2.9, "centre_eV": -3.74, "lower_mark_eV": -6.6, "upper_mark_eV": -2.0}, "P 3p": {"electrons_per_atom": 1.0, "centre_eV": -5.29, "lower_mark_eV": -6.5, "upper_mark_eV": -2.2}, "O 2p": {"electrons_per_atom": 4.8, "centre_eV": -2.92, "lower_mark_eV": -6.4, "upper_mark_eV": -0.6}}, "shares_within_0.3_eV_of_the_valence_band_top_percent": {"O 2p": 98, "V 3d": 1, "the rest": 1}, "shares_within_0.3_eV_of_the_conduction_band_bottom_percent": {"V 3d": 78, "O 2p": 17, "P 3p": 2, "the rest": 3}, "shares_of_the_highest_filled_state_percent": {"O 2p": 98, "V 3d": 1, "the rest": 1}, "shares_of_the_lowest_empty_state_percent": {"V 3d": 81, "O 2p": 12, "P 3p": 4, "the rest": 3}}, "structure": {"cell": {"a": 9.094, "c": 8.648}, "sites": [["V", "8h", 0.092, 0.2492, 0], ["P", "4b", 0, 0, 0.25], ["P", "4d", 0, 0.5, 0.25], ["O", "8h", 0.2528, 0.3092, 0], ["O", "16i", 0.0042, 0.6378, 0.149], ["O", "16i", 0.0968, 0.0992, 0.1495]], "relaxed_in": "r²SCAN", "starting_structure": "a calculated one from the Materials Project"}, "ground_state": {"method": "r²SCAN", "program": "our DFT code", "energy_above_hull_meV_per_atom": 11, "magnetic_order": "none"}, "notes_on_the_results": {"notes": ["The remaining notes are on the crystal's structure and ground state.", "The crystal lies 11 meV per atom above another structure of this formula, a measured one (COD 1526138) in space group Pnma."]}, "run_times": {"this_property": ["Our DFT code, r²SCAN single point with density of states (56 atoms, 3×3×3 k-mesh, 252-point k-mesh for the density of states): 70 s on 16 vCPUs (AMD EPYC)."]}}